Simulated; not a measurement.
{"formula": "SmZrF7", "space_group": "P2_1", "property": "orbital make-up of the electronic states", "method": {"name": "r²SCAN, with Löwdin's projections of the states", "program": "our DFT code", "known_error": "In our tests on 61 crystals, our DFT code and VASP agreed within 0.05 eV on a centre and 1 point on a share nine times in ten, but another choice of orbitals often changes a share by 10 to 60% of itself, and typically moves a centre by 0.1 eV, or by 0.3 for an early metal's d and 0.7 for a metal's p."}, "notes": ["Our DFT code projects the states on free atoms' orbitals, made orthogonal by Löwdin's method, and our own script averages over energy, so counts and shares are approximate.", "A shell's centre is the mean energy of the middle 80% of its filled states, over all its element's atoms, and its marks are the means around their 10% and 90% points. Its count includes its share of the bonds, so a formally empty shell has one too.", "What a shell has below the lowest energy that is counted, as in the 2s bands of N, O and F, is left out, so its count can be short.", "Energies are from the valence-band top, and states are counted down to −12 eV. A shell may have gaps between its marks, so its centre is a mean and needn't be a level. Weight in a distant band can pull a mark far out, and the centre too.", "The shares of the highest filled and the lowest empty state are means over any states that are degenerate with them. Those within 0.3 eV can differ, since a flatter band nearby can outweigh that state.", "The rest of the states lies in shells that aren't named, such as most elements' outer s, or in no orbital, as between the atoms. Most metals' empty p shells aren't projected on, so their neighbours' counts and shares take in part of that weight.", "The d shell of Sm is wide enough to take in part of the neighbours' states, so its weight in the filled states can be too high.", "The remaining notes are on the crystal's structure and ground state.", "Sm is calculated as trivalent, with its 4f electrons held in the core, so their moment and levels are left out. Its PAW file is pslibrary's, regenerated with an added f projector that was set by agreement with VASP.", "Sm's empty 4f level may really lie below the conduction band, and narrow the gap.", "The gap in r²SCAN is usually too narrow, unless a real 4f level lies inside it."], "caution": "The crystal's structure or ground state is in some doubt; see the notes after the results.", "values": {"filled_shells": {"Sm 5d": {"electrons_per_atom": 0.9, "centre_eV": -2.29, "lower_mark_eV": -3.4, "upper_mark_eV": -1.0}, "Zr 4d": {"electrons_per_atom": 1.5, "centre_eV": -2.76, "lower_mark_eV": -3.5, "upper_mark_eV": -1.8}, "F 2p": {"electrons_per_atom": 5.5, "centre_eV": -1.57, "lower_mark_eV": -3.0, "upper_mark_eV": -0.5}}, "shares_within_0.3_eV_of_the_valence_band_top_percent": {"F 2p": 98, "Sm 5d": 1, "the rest": 1}, "shares_within_0.3_eV_of_the_conduction_band_bottom_percent": {"Zr 4d": 80, "F 2p": 13, "Sm 5d": 4, "the rest": 3}, "shares_of_the_highest_filled_state_percent": {"F 2p": 99}, "shares_of_the_lowest_empty_state_percent": {"Zr 4d": 75, "Sm 5d": 15, "F 2p": 8, "the rest": 2}}, "structure": {"cell": {"a": 6.164, "b": 5.81, "c": 8.331, "beta": 102.7}, "sites": [["Sm", "2a", 0.155, 0, 0.1873], ["Zr", "2a", 0.3128, 0.9908, 0.7249], ["F", "2a", 0.0666, 0.2231, 0.711], ["F", "2a", 0.0526, 0.3098, 0.0247], ["F", "2a", 0.1014, 0.7215, 0.7088], ["F", "2a", 0.2637, -0.0015, 0.4786], ["F", "2a", 0.3579, 0.9856, 0.9715], ["F", "2a", 0.4484, 0.2519, 0.2676], ["F", "2a", 0.4418, 0.728, 0.2551]], "relaxed_in": "r²SCAN", "starting_structure": "a measured one from the Crystallography Open Database"}, "ground_state": {"method": "r²SCAN", "program": "our DFT code", "energy_above_hull_meV_per_atom": 27, "magnetic_order_without_4f_moments": "none"}, "notes_on_the_results": {"notes": ["The remaining notes are on the crystal's structure and ground state.", "Another structure of this formula, one from the Materials Project in space group P2_1/c, lies 5 meV per atom below the crystal."]}, "run_times": {"this_property": ["Our DFT code, r²SCAN single point with density of states (18 atoms, 60 k-points, 630-point k-mesh for the density of states): 62 s on 16 vCPUs (AMD EPYC)."]}}